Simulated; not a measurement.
{"step": "Al(CH3)I2* → Al(CH3)I* + I*", "face": "Al₃Ta(110)", "about": "Part of a network of reactions for the thermal atomic layer deposition of Al3Ta on itself. The slab was cut from the crystal at rev-vdW-DF2's lattice (a = 3.846, c = 8.550 Å), and is 8.1 Å thick, with its lowest 57% of atoms held and Al outermost. In rev-vdW-DF2 it had the lowest surface energy of 23 endings of 9 low-index faces that aren't polar, each in its smallest cell, at chemical potentials midway between those of the film's equilibria with its two neighbouring solids. In rev-vdW-DF2's tests of this slab with Cl, CO and an adatom, a finer k-mesh than the energies' moved an energy of adsorption by up to 0.01 eV (0.7%), a wider cell (where the site was the same) by 0.01 eV (0.6%), and more held layers by 0.04 eV (2.3%), where the percentages are of those energies' mean size.", "method": "Plane-wave PAW DFT in our DFT code. rev-vdW-DF2 made the structures and vibrations, from starts that learned potentials proposed, and r²SCAN+rVV10, optB88-vdW and RPBE are single points on those structures. optB88-vdW is close kin to rev-vdW-DF2, so their agreement shows little, and RPBE has no dispersion, so it binds large fragments too weakly. A star marks what is adsorbed. Each fragment is alone in its cell on a clean face, where a film that grows is crowded and rough. Energies are electronic, with no zero-point energy unless they say so. The slab is Al66Ta18, with its lowest 48 atoms held, in a cell of 1.40 nm² by 25 Å, with a dipole correction. Its k-mesh is 2×2 shifted for structures and 3×3 for energies, which are extrapolated from a Gaussian smearing of 0.2 eV. Each energy had a search for lower electronic states. rev-vdW-DF2's also tested for a magnet, and the other methods have spin only where it found one. Wavenumbers are with the slab held still, so by the reduced mass the stretch of a bond to one of its atoms is too low, by up to about half where that atom is much the lighter. Reactants and products are each at their lowest found, and apart, from runs that aren't among those timed here. Free molecules and solids were relaxed in rev-vdW-DF2 too, in cells and meshes of their own, and each method has one cutoff for them and the slab. Atoms count as bonded within 1.22 times the sum of their covalent radii plus 0.1 Å, and hollows of different stacking aren't told apart.", "search": "The learned potential PET-MAD began 18 scans and 40 guesses with the bonds half made, and refined the lowest, which it also tried at 24 other places. Another learned potential climbed from 32 copies of the lowest tops. DFT tried 3 of the lowest paths, and a lower one may exist. Moves between sites and conformers are taken to be faster than the step. One calculator jumped between all these structures, which is the likely cause of any warning on its trajectory's energy.", "known_errors": ["Against 15 barriers of small molecules on Ru, Rh, Ir and NiAl, derived from measurements (three are those of functionals that match molecular beams, one of them RPBE), the mean absolute error was 0.41 eV (46% of the mean size) in rev-vdW-DF2, 0.50 (55%) in r²SCAN+rVV10, 0.35 (39%) in optB88-vdW and 0.16 (18%) in RPBE. On average rev-vdW-DF2 put the 7 from the gas 0.56 eV (77%) too low, the 5 splittings on the surface 0.29 eV (31%) too low and the 3 recombinations 0.28 eV (22%) too high. In rev-vdW-DF2, 29 differences between them of over 0.2 eV (0.87 on average) were 58% off, and 86% had the right sign. So rev-vdW-DF2 missed our pass mark (0.2 eV and 25%, with differences under 50% off and 85% right in sign). RPBE met it. Trends between faces are barely tested. No measured case had a halogen, a precursor or a large ligand, or was on Mo or a silicide.", "In all 26 whole reactions that were checked against tabulated enthalpies (of metal halides, carbonyls and RuO₄), all four methods put the way from the gaseous precursor to the film too far uphill, by a mean 1.6 to 1.9 eV a molecule (47% to 57% of the mean size). Their spread doesn't show this error, and how it's shared among the steps is unknown.", "A random 162 steps were searched again on PET-MAD alone, about three times as hard and from another seed. In rev-vdW-DF2 its top was over 0.1 eV lower (about 14% of a typical barrier) in 24, and that much higher in 11. Only 10 of the lower ones were converged saddles that lead to the products, and those were at most 0.5 eV lower.", "As a test of the program alone, VASP made r²SCAN+rVV10 single points on the same structures for 1099 steps of smaller fragments without spin. Its barriers differed from our DFT code's by a mean 0.004 eV (0.6% of their mean size), and by at most 0.03."], "outcome": "The top is a saddle that was converged on DFT's forces, with a negative curvature along its mode. DFT relaxations from its two sides gave the structures before and after it. Those could stop at 0.05 eV/Å, so either may be a shelf and no true minimum.", "top_above_the_reactants_eV": {"rev-vdW-DF2": 0.32, "r²SCAN+rVV10": 0.37, "optB88-vdW": 0.3, "RPBE": 0.25, "range": "0.12 eV, 39% of their mean size (0.07 eV without RPBE)"}, "top_above_the_free_molecule_eV": {"rev-vdW-DF2": -1.87, "r²SCAN+rVV10": -1.94, "optB88-vdW": -1.87, "RPBE": -0.95, "range": "0.99 eV, 60% of their mean size (0.07 eV without RPBE)", "signs": "agree"}, "reaction_energy_eV": {"rev-vdW-DF2": 0.26, "r²SCAN+rVV10": 0.29, "optB88-vdW": 0.27, "RPBE": 0.14, "range": "0.15 eV, 62% of their mean size (0.03 eV without RPBE)", "signs": "agree"}, "rates": {"about": "By transition-state theory, at kT/h over the highest in free energy of the top and the two sides, with no tunnelling, diffusion or count of equivalent paths. Where two fragments meet, a constant is per site, and is to be multiplied by both coverages. The adsorbate's atoms vibrate harmonically on a rigid slab, with imaginary modes and those under 50 cm⁻¹ raised to that, which understates the entropy of what is loosely bound.", "°C": [200, 300, 400], "forward": {"rev-vdW-DF2_zero_point_change_to_the_top_eV": -0.01, "rev-vdW-DF2_prefactor_over_the_top_at_300_°C_per_s": "3.7e+12", "log10_rate_constant_per_s": {"rev-vdW-DF2": [9.2, 9.8, 10.2], "r²SCAN+rVV10": [8.7, 9.4, 9.9], "optB88-vdW": [9.5, 10.0, 10.4], "RPBE": [10.0, 10.5, 10.8], "range": [1.3, 1.1, 0.9], "range_without_RPBE": [0.8, 0.6, 0.5]}}, "backward": {"rev-vdW-DF2_zero_point_change_to_the_top_eV": 0.0, "rev-vdW-DF2_prefactor_over_the_top_at_300_°C_per_s": "9.7e+11", "log10_rate_constant_per_s": {"rev-vdW-DF2": [11.3, 11.4, 11.5], "r²SCAN+rVV10": [11.2, 11.4, 11.5], "optB88-vdW": [11.7, 11.7, 11.8], "RPBE": [10.9, 11.1, 11.2], "range": [0.8, 0.6, 0.6], "range_without_RPBE": [0.5, 0.3, 0.3]}}, "from_the_gas": {"about": "Of an ideal gas that is trapped at every collision, and then either leaves or takes this step, on 15 sites a nm².", "collisions_per_site_and_s_at_10_Pa": [4700.0, 4300.0, 3900.0], "log10_chance_per_collision": {"rev-vdW-DF2": [0.0, 0.0, 0.0], "r²SCAN+rVV10": [0.0, 0.0, 0.0], "optB88-vdW": [0.0, 0.0, 0.0], "RPBE": [0.0, 0.0, 0.0], "range": [0.0, 0.0, 0.0], "range_without_RPBE": [0.0, 0.0, 0.0]}}}, "in_rev-vdW-DF2": {"apart": {"Al(CH3)I2*": "Al to 4 Al and 1 Ta; I to 1 Al (×2)", "Al(CH3)I*": "Al to 4 Al and 1 Ta; I to 1 Al", "I*": "I to 2 Al"}, "along_the_path": {"before": {"eV_against_the_top_on_the_structures_mesh": -0.17, "parting_Al1–I6_Å": 2.84, "bonded": "Al to 4 Al and 1 Ta; I to 1 Al (×2)"}, "top": {"eV_against_the_top_on_the_structures_mesh": 0.0, "parting_Al1–I6_Å": 4.57, "bonded": "Al to 4 Al and 1 Ta; I to 1 Al (×2)"}, "after": {"eV_against_the_top_on_the_structures_mesh": -0.12, "parting_Al1–I6_Å": 5.61, "bonded": "Al to 3 Al and 1 Ta; I to 2 Al; I to 1 Al"}}, "at_the_top": {"bonds_to_the_slab_Å": {"Al1–Ta(s)": [2.69], "Al1–Al(s)": [2.95, 2.95, 3.04, 3.05], "I6–Al(s)": [2.61], "I7–Al(s)": [2.77]}, "own_bonds_Å": {"Al1–C2": 1.97, "C2–H3": 1.1, "C2–H4": 1.1, "C2–H5": 1.1, "Al1–I7": 2.76}, "bader_charge_e": -0.93, "bader_charges_e": {"Al1": 1.21, "C2": -0.73, "H3": 0.01, "H4": 0.03, "H5": -0.02, "I6": -0.71, "I7": -0.72}, "work_function_eV": {"clean": 4.01, "with_it": 4.52}, "d_band_centre_of_the_bonded_atoms_when_clean_eV": 0.47, "largest_move_of_a_slab_atom_Å": 0.2, "wavenumbers_cm-1": "16i 15 25 42 59 90 108 116 138 141 183 240 607 620 646 1171 1378 1384 2917 2989 3008", "structure_Å": "Al1 0.00 0.00 1.48; C2 0.88 0.83 3.04; H3 0.11 1.32 3.67; H4 1.37 0.05 3.64; H5 1.64 1.59 2.79; I6 3.81 -2.15 2.81; I7 -1.63 -1.77 2.82; Ta(s) -0.15 -0.01 -1.21; Al(s) 1.22 -2.20 -0.06; Al(s) -1.55 2.17 0.00; Al(s) -1.58 -2.19 0.09; Al(s) 1.23 2.19 -0.05; Al(s) 3.92 -2.14 0.19"}}, "notes": ["No barrier was sought between the gas and its adsorbed state."], "run_times": ["a search for a fragment's poses with the learned potential PET-MAD (91 atoms): 648 s on 16 vCPUs (Intel Xeon).", "a search for a step's saddles with the learned potential PET-MAD (91 atoms): 1,061 s on 16 vCPUs (AMD EPYC).", "rev-vdW-DF2 search for a saddle and its ends in our DFT code, with the learned potential PET-MAD choosing the steps, 2 runs (91 atoms): 356 to 1,620 s each on 16 vCPUs (AMD EPYC).", "rev-vdW-DF2 relaxation of a slab in our DFT code (84 atoms): 35 s on 16 vCPUs (AMD EPYC).", "rev-vdW-DF2 single point on a slab in our DFT code, with a search for lower electronic states, 3 runs (84 to 91 atoms): 18 to 295 s each on 16 vCPUs (AMD EPYC).", "r²SCAN+rVV10 single point on a slab in our DFT code, with a search for lower electronic states, 2 runs (84 to 91 atoms): 126 to 132 s each on 16 vCPUs (AMD EPYC).", "optB88-vdW single point on a slab in our DFT code, with a search for lower electronic states, 2 runs (84 to 91 atoms): 29 to 50 s each on 16 vCPUs (AMD EPYC).", "RPBE single point on a slab in our DFT code, with a search for lower electronic states, 2 runs (84 to 91 atoms): 28 to 143 s each on 16 vCPUs (AMD EPYC, Intel Xeon).", "searches for saddles and their ends with a learned potential, and not DFT (91 atoms): 7 s on one shared H100.", "rev-vdW-DF2 force constants of an adsorbate by finite differences in our DFT code, 2 runs (91 atoms): 290 to 376 s each on 16 vCPUs (AMD EPYC)."]}